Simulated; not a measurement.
{"formula": "FeCoRh4", "space_group": "P4/mmm", "property": "plasma frequency and Fermi velocity", "method": {"name": "r²SCAN", "program": "The DFT code and BoltzTraP2 26.3.1", "known_error": "In our tests on 28 metals, its plasma frequencies missed the measured ones by 13% in the median and were mostly too high, most of all in the magnets Fe and FeSn, at 1.7 and 2.6 times the measured."}, "notes": ["BoltzTraP2 interpolated the bands from 3159 irreducible k-points. The sums over the Fermi surface are at 300 K, without spin–orbit coupling. The plasma frequency is Drude's, unscreened. All electrons are taken to have one mean free path λ, which isn't calculated. Correlations that make electrons heavier are left out.", "These are the figures of the magnetic order that is given, and can change much with that order.", "The remaining notes are on the crystal's structure and ground state.", "r²SCAN puts the magnetic metals Cr, Fe and Co too low in energy beside many of their compounds, so one that has been made can seem unstable, most of all where that element is among its competing phases.", "r²SCAN can give a metal moments that are too large, or that the real one lacks, and can choose the wrong order."], "caution": "The crystal's structure or ground state is in some doubt; see the notes after the results.", "structure": {"cell": {"a": 2.701, "c": 10.809}, "sites": [["Fe", "1a", 0, 0, 0], ["Co", "1d", 0.5, 0.5, 0.5], ["Rh", "2g", 0, 0, 0.3406], ["Rh", "2h", 0.5, 0.5, 0.1608]], "relaxed_in": "r²SCAN", "starting_structure": "a calculated one from the Alexandria database"}, "values": {"plasma_frequency_eV": 3.68, "rms_fermi_velocity_1e5_m_per_s": 2.44, "resistivity_times_mean_free_path_1e-16_ohm_m2": 10.1, "lowest_plasma_frequency_eV": 2.07, "highest_plasma_frequency_eV": 4.26, "resistivity_times_mean_free_path_along_best_axis_1e-16_ohm_m2": 7.73, "resistivity_times_mean_free_path_along_worst_axis_1e-16_ohm_m2": 26.0}, "ground_state": {"method": "r²SCAN", "program": "dft", "energy_above_hull_meV_per_atom": 74, "magnetic_order": "antiferromagnetic"}, "notes_on_the_results": {"notes": ["The plasma frequency is 4.26 eV in the ab plane and 2.07 along c, with a root mean square of 3.68. On their own k-mesh, these sums have 1.14 states per eV and atom at the Fermi level.", "The resistivity times λ is 7.73 × 10⁻¹⁶ Ω m² in the ab plane and 26.0 along c, with a harmonic mean of 10.1.", "The remaining notes are on the crystal's structure and ground state.", "The ground state leaves out spin–orbit coupling, which is strong on Rh, and can change or remove the moments, and with them the order and any gap."]}, "run_times": {"this_property": ["r²SCAN single point with band energies, 38 runs (24 atoms, 324 k-points, spin-polarised): from 57 s (bands at 44 k-points) to 3.8 min (bands at 160 k-points) on 16 vCPUs, summing to 89 min.", "BoltzTraP2, band interpolation and Boltzmann transport, 6 runs (24 atoms): from 7 s (64 bands, 44 irreducible k-points) to 1.9 min (64 bands, 3,159 irreducible k-points) on 4 vCPUs (AMD EPYC), summing to 2.9 min.", "Together these used 24 vCPU-hours."]}}